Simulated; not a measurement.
{"series": "dissociative adsorption, as the cover of the other sites changes (reaction: BH₃(g) → BH₂* + H*; crystal: Si; face: (001)-2×1; at neighbouring atoms of two dimers in one row (bare Si and bare Si))", "what_changes": "the cover of the other sites", "about": "These values are gathered from the members' own records, and the series may have further members that aren't given here. A pair of members is compared in the methods that have both. The methods disagree on it if two put it in opposite orders, each by more than any stated margin, and it's otherwise too close to tell if one is within that margin. Signs are counted likewise. A percentage is null where the mean size is within the margin. Agreement between methods doesn't show that they're right.", "quantities": [{"quantity": "the reaction energy, in eV", "methods_and_checks": ["Plane-wave PAW DFT on slabs in the DFT code, with no zero-point terms. A learned potential proposed the structures, r²SCAN+rVV10 converged them, and any other method is a single point on those. This sort of step missed our check against measurements. Against 3 measured activation energies of hydrides' and HCl's sticking on Si(001) and Ge(001), with zero-point terms added and the lowest of our mechanisms for each, r²SCAN+rVV10 was off by 0.33 eV on average (98% of their mean size), and too low in each. On the same structures the error was 0.26 eV (77%) in HSE06-D3(BJ), 0.21 eV (62%) in rev-vdW-DF2, 0.19 eV (57%) in RPBE. An apparent activation energy of sticking is only a rough measure of the saddle's energy from the gas. RPBE has no dispersion term, so can put a state that dispersion binds, as it does a large adsorbed molecule, far too high. The methods' agreement is therefore also counted without it."], "members": [{"member": "H", "r²SCAN+rVV10": -2.38, "HSE06-D3(BJ)": -2.4, "rev-vdW-DF2": -2.37, "RPBE": -1.95, "ωB97M-V": -2.61}, {"member": "none", "note": "Its own record lists a doubt. In its lowest product a fragment is also bonded to a further atom of the surface, and other members may have missed such a form.", "r²SCAN+rVV10": -2.64, "HSE06-D3(BJ)": -2.43, "rev-vdW-DF2": -2.27, "RPBE": -1.91}], "agreement": {"margin": 0.03, "all methods but RPBE": {"on_each_member's_sign": {"agree": 2, "disagree": 0}, "on_each_pair's_order": {"agree": 0, "disagree": 1}}, "all methods": {"on_each_member's_sign": {"agree": 2, "disagree": 0}, "on_each_pair's_order": {"agree": 0, "disagree": 1}}, "HSE06-D3(BJ) against r²SCAN+rVV10": {"on_each_member's_sign": {"agree": 2, "disagree": 0}, "on_each_pair's_order": {"agree": 0, "disagree": 0, "too_close_to_tell": 1}, "mean_difference": 0.095, "mean_absolute_difference_as_percent_of_the_mean_size": 4.6, "mean_absolute_difference_in_changes_between_members_as_percent_of_their_mean_size": 88.5}, "rev-vdW-DF2 against r²SCAN+rVV10": {"on_each_member's_sign": {"agree": 2, "disagree": 0}, "on_each_pair's_order": {"agree": 0, "disagree": 1}, "mean_difference": 0.19, "mean_absolute_difference_as_percent_of_the_mean_size": 7.6, "mean_absolute_difference_in_changes_between_members_as_percent_of_their_mean_size": 138.5}, "RPBE against r²SCAN+rVV10": {"on_each_member's_sign": {"agree": 2, "disagree": 0}, "on_each_pair's_order": {"agree": 0, "disagree": 1}, "mean_difference": 0.58, "mean_absolute_difference_as_percent_of_the_mean_size": 23.1, "mean_absolute_difference_in_changes_between_members_as_percent_of_their_mean_size": 115.4}}}]}